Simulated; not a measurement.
{"step": "Si3H8* → SiH3SiH2SiH2* + H*", "face": "C54-TiSi₂(111)", "about": "Part of a network of reactions for the thermal atomic layer deposition of TiSi2 on itself. The slab was cut from the crystal at rev-vdW-DF2's lattice (a = 4.805, b = 8.267, c = 8.541 Å), and is 6.9 Å thick, with its lowest 42% of atoms held and Si outermost. In rev-vdW-DF2 it had the lowest surface energy of 26 endings of 9 low-index faces that aren't polar, each in its smallest cell, at chemical potentials midway between those of the film's equilibria with its two neighbouring solids. In rev-vdW-DF2's tests of this slab with Cl, CO and an adatom, a finer k-mesh than the energies' moved an energy of adsorption by up to 0.01 eV (1.1%), a wider cell (where the site was the same) by 0.006 eV (0.5%), and more held layers by 0.04 eV (3.5%), where the percentages are of those energies' mean size. The film is taken to be this form of the crystal, though it may grow in another, or be amorphous.", "method": "Plane-wave PAW DFT in our DFT code. rev-vdW-DF2 made the structures and vibrations, from starts that learned potentials proposed, and r²SCAN+rVV10, optB88-vdW and RPBE are single points on those structures. optB88-vdW is close kin to rev-vdW-DF2, so their agreement shows little, and RPBE has no dispersion, so it binds large fragments too weakly. A star marks what is adsorbed. Each fragment is alone in its cell on a clean face, where a film that grows is crowded and rough. Energies are electronic, with no zero-point energy unless they say so. The slab is Ti24Si48, with its lowest 30 atoms held, in a cell of 1.36 nm² by 25 Å, with a dipole correction. Its k-mesh is 2×2 shifted for structures and 3×3 for energies, which are extrapolated from a Gaussian smearing of 0.2 eV. Each energy had a search for lower electronic states. rev-vdW-DF2's also tested for a magnet, and the other methods have spin only where it found one. Wavenumbers are with the slab held still, so by the reduced mass the stretch of a bond to one of its atoms is too low, by up to about half where that atom is much the lighter. Reactants and products are each at their lowest found, and apart, from runs that aren't among those timed here. For a metal complex that any cycle doses, a whole silane, H2, O2, O3 and N2O, that is only among the forms in which it lands from the gas. Free molecules and solids were relaxed in rev-vdW-DF2 too, in cells and meshes of their own, and each method has one cutoff for them and the slab. Atoms count as bonded within 1.22 times the sum of their covalent radii plus 0.1 Å, and hollows of different stacking aren't told apart.", "search": "The learned potential PET-MAD began 18 scans and 40 guesses with the bonds half made, and refined the lowest, which it also tried at 24 other places. Another learned potential climbed from 32 copies of the lowest tops. DFT tried 3 of the lowest paths, and a lower one may exist. Moves between sites and conformers are taken to be faster than the step. One calculator jumped between all these structures, which is the likely cause of any warning on its trajectory's energy.", "known_errors": ["Against 15 barriers of small molecules on Ru, Rh, Ir and NiAl, derived from measurements (three are those of functionals that match molecular beams, one of them RPBE), the mean absolute error was 0.41 eV (46% of the mean size) in rev-vdW-DF2, 0.50 (55%) in r²SCAN+rVV10, 0.35 (39%) in optB88-vdW and 0.16 (18%) in RPBE. On average rev-vdW-DF2 put the 7 from the gas 0.56 eV (77%) too low, the 5 splittings on the surface 0.29 eV (31%) too low and the 3 recombinations 0.28 eV (22%) too high. In rev-vdW-DF2, 29 differences between them of over 0.2 eV (0.87 on average) were 58% off, and 86% had the right sign. So rev-vdW-DF2 missed our pass mark (0.2 eV and 25%, with differences under 50% off and 85% right in sign). RPBE met it. Trends between faces are barely tested. No measured case had a halogen, a precursor or a large ligand, or was on Mo or a silicide.", "A random 162 steps were searched again on PET-MAD alone, about three times as hard and from another seed. In rev-vdW-DF2 its top was over 0.1 eV lower (about 14% of a typical barrier) in 24, and that much higher in 11. Only 10 of the lower ones were converged saddles that lead to the products, and those were at most 0.5 eV lower.", "As a test of the program alone, VASP made r²SCAN+rVV10 single points on the same structures for 1099 steps of smaller fragments without spin. Its barriers differed from our DFT code's by a mean 0.004 eV (0.6% of their mean size), and by at most 0.03."], "outcome": "The top is a saddle that was converged on DFT's forces, with a negative curvature along its mode. DFT relaxations from its two sides gave the structures before and after it. Those could stop at 0.05 eV/Å, so either may be a shelf and no true minimum.", "top_above_the_reactants_eV": {"rev-vdW-DF2": 0.17, "r²SCAN+rVV10": 0.17, "optB88-vdW": 0.28, "RPBE": 0.12, "range": "0.16 eV, 86% of their mean size (0.11 eV without RPBE)"}, "top_above_the_free_molecule_eV": {"rev-vdW-DF2": -0.63, "r²SCAN+rVV10": -0.65, "optB88-vdW": -0.43, "RPBE": 0.55, "range": "1.20 eV, 212% of their mean size (0.22 eV without RPBE)", "signs": "differ, but only by RPBE's"}, "reaction_energy_eV": {"rev-vdW-DF2": -0.41, "r²SCAN+rVV10": -0.47, "optB88-vdW": -0.34, "RPBE": -0.32, "range": "0.15 eV, 39% of their mean size (0.13 eV without RPBE)", "signs": "agree"}, "rates": {"about": "By transition-state theory, at kT/h over the highest in free energy of the top and the two sides, with no tunnelling, diffusion or count of equivalent paths. Where two fragments meet, a constant is per site, and is to be multiplied by both coverages. The adsorbate's atoms vibrate harmonically on a rigid slab, with imaginary modes and those under 50 cm⁻¹ raised to that, which understates the entropy of what is loosely bound.", "°C": [200, 300, 400], "forward": {"rev-vdW-DF2_zero_point_change_to_the_top_eV": -0.03, "rev-vdW-DF2_prefactor_over_the_top_at_300_°C_per_s": "5.6e+12", "log10_rate_constant_per_s": {"rev-vdW-DF2": [11.2, 11.5, 11.7], "r²SCAN+rVV10": [11.2, 11.5, 11.7], "optB88-vdW": [10.1, 10.6, 10.9], "RPBE": [11.7, 11.9, 12.1], "range": [1.6, 1.3, 1.2], "range_without_RPBE": [1.1, 0.9, 0.8]}}, "backward": {"rev-vdW-DF2_zero_point_change_to_the_top_eV": -0.01, "rev-vdW-DF2_prefactor_over_the_top_at_300_°C_per_s": "2.8e+13", "log10_rate_constant_per_s": {"rev-vdW-DF2": [7.2, 8.3, 9.1], "r²SCAN+rVV10": [6.6, 7.9, 8.7], "optB88-vdW": [6.8, 8.0, 8.9], "RPBE": [8.7, 9.6, 10.2], "range": [2.1, 1.7, 1.5], "range_without_RPBE": [0.6, 0.4, 0.4]}}, "from_the_gas": {"about": "Of an ideal gas that is trapped at every collision, and then either leaves or takes this step, on 15 sites a nm².", "collisions_per_site_and_s_at_10_Pa": [8400.0, 7600.0, 7000.0], "log10_chance_per_collision": {"rev-vdW-DF2": [0.0, -0.2, -0.5], "r²SCAN+rVV10": [0.0, -0.1, -0.4], "optB88-vdW": [-0.7, -1.4, -1.9], "RPBE": [-11.0, -10.0, -9.2], "range": [11.0, 9.9, 8.8], "range_without_RPBE": [0.7, 1.3, 1.5]}}}, "in_rev-vdW-DF2": {"apart": {"Si3H8*": "Si to 1 Si and 1 Ti; H to 1 Si and 1 Ti; H to 1 Ti", "H*": "H to 1 Si and 1 Ti", "SiH3SiH2SiH2*": "Si to 1 Si and 1 Ti; Si to 1 Ti; H to 1 Si and 1 Ti"}, "along_the_path": {"before": {"eV_against_the_top_on_the_structures_mesh": -0.13, "parting_Si8–H11_Å": 1.59, "bonded": "Si to 2 Si and 1 Ti; H to 1 Ti (×2); Si to 1 Si and 1 Ti"}, "top": {"eV_against_the_top_on_the_structures_mesh": 0.0, "parting_Si8–H11_Å": 1.82, "bonded": "Si to 2 Si and 1 Ti; H to 1 Ti (×2); Si to 1 Si and 1 Ti"}, "after": {"eV_against_the_top_on_the_structures_mesh": -0.14, "parting_Si8–H11_Å": 2.61, "bonded": "Si to 2 Si and 1 Ti (×2); H to 1 Ti; H to 1 Si and 1 Ti"}}, "at_the_top": {"bonds_to_the_slab_Å": {"Si5–Si(s)": [2.47, 2.8], "Si5–Ti(s)": [2.72], "H7–Ti(s)": [1.89], "Si8–Si(s)": [2.4], "Si8–Ti(s)": [2.67], "H11–Ti(s)": [1.85]}, "own_bonds_Å": {"Si1–H2": 1.49, "Si1–H3": 1.5, "Si1–H4": 1.5, "Si1–Si5": 2.37, "Si5–H6": 1.51, "Si5–H7": 1.64, "Si5–Si8": 2.74, "Si8–H9": 1.5, "Si8–H10": 1.5, "Si8–H11": 1.82}, "bader_charge_e": -0.56, "bader_charges_e": {"Si1": 1.98, "Si5": 0.98, "Si8": 1.34}, "work_function_eV": {"clean": 4.68, "with_it": 4.55}, "d_band_centre_of_the_bonded_atoms_when_clean_eV": 1.13, "largest_move_of_a_slab_atom_Å": 0.19, "wavenumbers_cm-1": "486i 60 64 96 125 144 162 195 238 287 408 438 465 489 530 559 596 648 718 778 839 899 910 920 1221 1295 1404 2028 2072 2094 2120 2136 2166", "structure_Å": "Si1 0.00 0.00 3.11; H2 0.20 1.48 3.06; H3 1.31 -0.69 2.88; H4 -0.51 -0.37 4.47; Si5 -1.62 -0.80 1.57; H6 -2.67 -1.57 2.32; H7 -0.72 -2.03 0.94; Si8 -3.08 1.52 1.48; H9 -3.82 0.85 2.60; H10 -2.14 2.51 2.11; H11 -4.76 1.67 0.79; Ti(s) -1.05 -1.78 -0.90; Si(s) -2.26 0.42 -0.49; Si(s) 0.24 0.45 -0.11; Ti(s) -4.14 2.03 -0.91"}}, "notes": ["In RPBE the reactant lies above the free molecule at this structure, so that method's rates here mean little."], "doubts": ["Some of these results are doubtful; see the notes after them."], "notes_on_the_results": {"doubts": ["On PET-MAD the molecule broke as it landed in 20 of 112 tries, so it probably also has a faster way to split than this one."]}, "run_times": ["a search for a fragment's poses with the learned potential PET-MAD (83 atoms): 1,193 s on 16 vCPUs (AMD EPYC).", "a search for a step's saddles with the learned potential PET-MAD (83 atoms): 740 s on 16 vCPUs (AMD EPYC).", "rev-vdW-DF2 search for a saddle and its ends in our DFT code, with the learned potential PET-MAD choosing the steps, 4 runs (83 atoms): 189 to 680 s each on 16 vCPUs (AMD EPYC).", "rev-vdW-DF2 relaxation of a slab in our DFT code (72 atoms): 25 s on 16 vCPUs (AMD EPYC).", "rev-vdW-DF2 single point on a slab in our DFT code, with a search for lower electronic states, 3 runs (72 to 83 atoms): 14 to 406 s each on 16 vCPUs (AMD EPYC).", "r²SCAN+rVV10 single point on a slab in our DFT code, with a search for lower electronic states, 2 runs (72 to 83 atoms): 85 to 139 s each on 16 vCPUs (AMD EPYC).", "optB88-vdW single point on a slab in our DFT code, with a search for lower electronic states, 2 runs (72 to 83 atoms): 27 to 46 s each on 16 vCPUs (AMD EPYC).", "RPBE single point on a slab in our DFT code, with a search for lower electronic states, 2 runs (72 to 83 atoms): 19 to 36 s each on 16 vCPUs (AMD EPYC).", "searches for saddles and their ends with a learned potential, and not DFT (83 atoms): 28 s on one shared H100.", "rev-vdW-DF2 force constants of an adsorbate by finite differences in our DFT code, 2 runs (83 atoms): 489 to 535 s each on 16 vCPUs (AMD EPYC)."]}